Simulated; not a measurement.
{"formula": "Mn2GeS4", "space_group": "Fd-3m", "property": "Bader charges", "method": {"name": "r²SCAN, with Bader's analysis of the density", "program": "our DFT code", "known_error": "In our tests on over 100 crystals, our DFT code's and VASP's mean charges of an element differed by 0.01 e in the median, and by about 0.3 e at most, in perchlorates, where our DFT code's match a calculation with all the electrons."}, "notes": ["A Bader charge is not an oxidation state: in a salt it's usually smaller, and in an alloy it also counts how the atoms share the space.", "Our own script averages the atoms' charges, and gives any maximum of the density on a bond between two like atoms of a non-metal or metalloid to those atoms.", "Electrons between the atoms, as in an electride, count as an atom's unless the density has a maximum there.", "The remaining notes are on the crystal's structure and ground state.", "r²SCAN can give a metal moments that are too large, or that the real one lacks, and can choose the wrong order."], "caution": "The crystal's structure or ground state is in some doubt; see the notes after the results.", "values": {"mean_charges_e": {"Mn": 1.3, "Ge": 1.38, "S": -1.0}, "mean_basin_volumes_Å3": {"Mn": 11.0, "Ge": 14.1, "S": 24.9}}, "structure": {"origin_choice": 2, "cell": {"a": 10.283}, "sites": [["Mn", "16c", 0, 0, 0], ["Ge", "8b", 0.375, 0.375, 0.375], ["S", "32e", 0.2475, 0.2475, 0.2475]], "relaxed_in": "r²SCAN", "starting_structure": "a calculated one from the Alexandria database"}, "ground_state": {"method": "r²SCAN", "program": "our DFT code", "energy_above_hull_meV_per_atom": 74, "magnetic_order": "antiferromagnetic"}, "notes_on_the_results": {"notes": ["The remaining notes are on the crystal's structure and ground state.", "Another structure of this formula, in space group Pnma, lies 74 meV per atom below the crystal.", "The ground state's bands, in r²SCAN, touch or overlap only slightly, and that functional can close a real gap."]}, "run_times": {"this_property": ["Our DFT code, r²SCAN single point with Bader charges (28 atoms, 245 k-points, spin-polarised): 1.7 min on 16 vCPUs (AMD EPYC)."]}}